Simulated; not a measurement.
{"step": "Al(CH3CH(CH2)CH3)(acac)* → Al(acac)* + CH3CH(CH2)CH3*", "abbreviations": {"CH3CH(CH2)CH3": "isobutyl, C4H9", "acac": "acetylacetonate, C5H7O2"}, "face": "RhAl(110)", "about": "Part of a network of reactions for the thermal atomic layer deposition of RhAl on itself. The slab was cut from the crystal at rev-vdW-DF2's lattice (a = 2.990 Å), and is 6.4 Å thick, with its lowest 50% of atoms held and Al and Rh outermost. In rev-vdW-DF2 it had the lowest surface energy of 8 endings of 5 low-index faces that aren't polar, each in its smallest cell, at chemical potentials midway between those of the film's equilibria with its two neighbouring solids. In rev-vdW-DF2's tests of this slab with Cl, CO and an adatom, a finer k-mesh than the energies' moved an energy of adsorption by up to 0.04 eV (2.3%), a wider cell (where the site was the same) by 0.009 eV (0.5%), and more held layers by 0.06 eV (3.7%), where the percentages are of those energies' mean size.", "method": "Plane-wave PAW DFT in our DFT code. rev-vdW-DF2 made the structures and vibrations, from starts that learned potentials proposed, and r²SCAN+rVV10, optB88-vdW and RPBE are single points on those structures. optB88-vdW is close kin to rev-vdW-DF2, so their agreement shows little, and RPBE has no dispersion, so it binds large fragments too weakly. A star marks what is adsorbed. Each fragment is alone in its cell on a clean face, where a film that grows is crowded and rough. Energies are electronic, with no zero-point energy unless they say so. The slab is Al56Rh56, with its lowest 56 atoms held, in a cell of 1.77 nm² by 25 Å, with a dipole correction. Its k-mesh is 2×2 shifted for structures and 2×2 shifted for energies, which are extrapolated from a Gaussian smearing of 0.2 eV. Each energy had a search for lower electronic states. rev-vdW-DF2's also tested for a magnet, and the other methods have spin only where it found one. Wavenumbers are with the slab held still, so by the reduced mass the stretch of a bond to one of its atoms is too low, by up to about half where that atom is much the lighter. Reactants and products are each at their lowest found, and apart, from runs that aren't among those timed here. Atoms count as bonded within 1.22 times the sum of their covalent radii plus 0.1 Å, and hollows of different stacking aren't told apart.", "search": "The learned potential PET-MAD began 18 scans and 40 guesses with the bonds half made, and refined the lowest, which it also tried at 24 other places. Another learned potential climbed from 32 copies of the lowest tops. DFT tried 3 of the lowest paths, and a lower one may exist. Moves between sites and conformers are taken to be faster than the step. One calculator jumped between all these structures, which is the likely cause of any warning on its trajectory's energy.", "known_errors": ["Against 15 barriers of small molecules on Ru, Rh, Ir and NiAl, derived from measurements (three are those of functionals that match molecular beams, one of them RPBE), the mean absolute error was 0.41 eV (46% of the mean size) in rev-vdW-DF2, 0.50 (55%) in r²SCAN+rVV10, 0.35 (39%) in optB88-vdW and 0.16 (18%) in RPBE. On average rev-vdW-DF2 put the 7 from the gas 0.56 eV (77%) too low, the 5 splittings on the surface 0.29 eV (31%) too low and the 3 recombinations 0.28 eV (22%) too high. In rev-vdW-DF2, 29 differences between them of over 0.2 eV (0.87 on average) were 58% off, and 86% had the right sign. So rev-vdW-DF2 missed our pass mark (0.2 eV and 25%, with differences under 50% off and 85% right in sign). RPBE met it. Trends between faces are barely tested. No measured case had a halogen, a precursor or a large ligand, or was on Mo or a silicide.", "In all 26 whole reactions that were checked against tabulated enthalpies (of metal halides, carbonyls and RuO₄), all four methods put the way from the gaseous precursor to the film too far uphill, by a mean 1.6 to 1.9 eV a molecule (47% to 57% of the mean size). Their spread doesn't show this error, and how it's shared among the steps is unknown.", "A random 162 steps were searched again on PET-MAD alone, about three times as hard and from another seed. In rev-vdW-DF2 its top was over 0.1 eV lower (about 14% of a typical barrier) in 24, and that much higher in 11. Only 10 of the lower ones were converged saddles that lead to the products, and those were at most 0.5 eV lower.", "As a test of the program alone, VASP made r²SCAN+rVV10 single points on the same structures for 1099 steps of smaller fragments without spin. Its barriers differed from our DFT code's by a mean 0.004 eV (0.6% of their mean size), and by at most 0.03."], "outcome": "The top is a saddle that was converged on DFT's forces, with a negative curvature along its mode. DFT relaxations from its two sides gave the structures before and after it. Those could stop at 0.05 eV/Å, so either may be a shelf and no true minimum.", "top_above_the_reactants_eV": {"optB88-vdW": 0.98, "RPBE": 0.22}, "reaction_energy_eV": {"rev-vdW-DF2": 0.28, "r²SCAN+rVV10": 0.33, "optB88-vdW": 0.3, "RPBE": -0.63, "range": "0.96 eV, 249% of their mean size (0.05 eV without RPBE)", "signs": "differ, but only by RPBE's"}, "rates": {"about": "By transition-state theory, at kT/h over the highest in free energy of the top and the two sides, with no tunnelling, diffusion or count of equivalent paths. Where two fragments meet, a constant is per site, and is to be multiplied by both coverages. The adsorbate's atoms vibrate harmonically on a rigid slab, with imaginary modes and those under 50 cm⁻¹ raised to that, which understates the entropy of what is loosely bound.", "°C": [200, 300, 400], "forward": {"rev-vdW-DF2_zero_point_change_to_the_top_eV": -0.01, "rev-vdW-DF2_prefactor_over_the_top_at_300_°C_per_s": "4.3e+14", "log10_rate_constant_per_s": {"rev-vdW-DF2": [4.3, 6.2, 7.5], "r²SCAN+rVV10": [4.3, 6.1, 7.5], "optB88-vdW": [4.2, 6.1, 7.4], "RPBE": [12.3, 12.7, 13.1], "range": [8.1, 6.6, 5.7], "range_without_RPBE": [0.1, 0.1, 0.1]}}, "backward": {"rev-vdW-DF2_zero_point_change_to_the_top_eV": -0.01, "rev-vdW-DF2_prefactor_over_the_top_at_300_°C_per_s": "1.3e+12", "log10_rate_constant_per_s": {"rev-vdW-DF2": [4.9, 6.2, 7.1], "r²SCAN+rVV10": [5.4, 6.6, 7.4], "optB88-vdW": [5.0, 6.3, 7.1], "RPBE": [3.1, 4.7, 5.8], "range": [2.3, 1.9, 1.6], "range_without_RPBE": [0.5, 0.4, 0.3]}}}, "in_rev-vdW-DF2": {"apart": {"Al(CH3CH(CH2)CH3)(acac)*": "Al to 2 Al and 1 Rh; C to 1 Rh (×3); O to 1 Al (×2)", "Al(acac)*": "Al to 2 Al and 2 Rh", "CH3CH(CH2)CH3*": "C to 1 Rh"}, "along_the_path": {"before": {"eV_against_the_top_on_the_structures_mesh": -0.34, "parting_Al1–C2_Å": 2.16, "bonded": "Al to 2 Al and 2 Rh; C to 1 Rh"}, "top": {"eV_against_the_top_on_the_structures_mesh": 0.0, "parting_Al1–C2_Å": 3.41, "bonded": "Al to 1 Al and 1 Rh; C to 1 Al and 1 Rh"}, "after": {"eV_against_the_top_on_the_structures_mesh": -0.62, "parting_Al1–C2_Å": 4.51, "bonded": "Al to 2 Al and 2 Rh; C to 1 Rh"}}, "at_the_top": {"bonds_to_the_slab_Å": {"Al1–Rh(s)": [2.29], "Al1–Al(s)": [3.0], "C2–Rh(s)": [2.32], "C2–Al(s)": [2.45]}, "own_bonds_Å": {"C2–C5": 1.54, "C5–C7": 1.53, "C5–C11": 1.52, "C15–C19": 1.49, "Al1–O20": 1.82, "C19–O20": 1.3, "C19–C21": 1.4, "C21–C23": 1.4, "C23–C24": 1.49, "Al1–O28": 1.82, "C23–O28": 1.3}, "bader_charge_e": 0.67, "bader_charges_e": {"Al1": 2.01, "C2": -0.3, "C5": 0.09, "C7": 0.02, "C11": 0.0, "C15": 0.02, "C19": 0.71, "O20": -1.31, "C21": -0.03, "C23": 0.73, "C24": 0.02, "O28": -1.32}, "work_function_eV": {"clean": 5.02, "with_it": 3.5}, "d_band_centre_of_the_bonded_atoms_when_clean_eV": -1.62, "largest_move_of_a_slab_atom_Å": 0.25, "wavenumbers_cm-1": "13i 25 30 40 57 83 84 99 108 119 131 134 148 162 166 202 217 265 293 323 352 357 380 398 415 508 536 540 590 602 644 685 773 791 869 931 934 938 940 1002 1007 1011 1015 1016 1036 1154 1162 1170 1216 1264 1286 1305 1320 1339 1349 1351 1359 1374 1384 1409 1413 1415 1416 1420 1430 1436 1483 1528 2655 2687 2827 2915 2947 2951 2952 2974 2979 3002 3003 3004 3021 3059 3060 3124", "structure_Å": "Al1 0.00 0.00 2.06; C2 3.31 0.81 2.04; H3 2.64 0.03 2.43; H4 4.27 0.23 2.03; C5 3.52 1.88 3.14; H6 3.67 1.29 4.07; C7 2.33 2.80 3.39; H8 2.21 3.53 2.57; H9 2.48 3.37 4.32; H10 1.39 2.24 3.47; C11 4.79 2.69 2.93; H12 4.74 3.25 1.96; H13 4.93 3.45 3.71; H14 5.69 2.05 2.89; C15 1.59 -1.47 5.58; H16 2.64 -1.37 5.27; H17 1.49 -1.22 6.64; H18 1.31 -2.52 5.42; C19 0.74 -0.60 4.71; O20 0.83 -0.85 3.44; C21 -0.08 0.40 5.24; H22 -0.10 0.54 6.32; C23 -0.88 1.23 4.44; C24 -1.72 2.32 5.02; H25 -2.75 2.22 4.65; H26 -1.35 3.29 4.65; H27 -1.72 2.32 6.12; O28 -0.93 1.13 3.15; Al(s) -0.31 2.11 -0.05; Rh(s) -0.30 -0.53 -0.15; Al(s) 4.57 0.33 0.00; Rh(s) 2.20 1.26 0.06"}}, "notes": ["Whatever has over nine atoms other than H is in a wider cell than the rest. Each energy is taken against its own cell's clean slab."], "run_times": ["a search for a fragment's poses with the learned potential PET-MAD (140 atoms): 2,194 s on 16 vCPUs (Intel Xeon).", "a search for a step's saddles with the learned potential PET-MAD (140 atoms): 2,069 s on 16 vCPUs (AMD EPYC).", "rev-vdW-DF2 search for a saddle and its ends in our DFT code, with the learned potential PET-MAD choosing the steps, 2 runs (140 atoms): 214 to 1,525 s each on 16 vCPUs (AMD EPYC).", "rev-vdW-DF2 relaxation of a slab in our DFT code (112 atoms): 67 s on 16 vCPUs (AMD EPYC).", "rev-vdW-DF2 single point on a slab in our DFT code, with a search for lower electronic states, 3 runs (112 to 140 atoms): 44 to 496 s each on 16 vCPUs (AMD EPYC, Intel Xeon).", "r²SCAN+rVV10 single point on a slab in our DFT code, with a search for lower electronic states, 2 runs (112 to 140 atoms): 207 s each on 16 vCPUs (AMD EPYC).", "optB88-vdW single point on a slab in our DFT code, with a search for lower electronic states, 2 runs (112 to 140 atoms): 58 to 87 s each on 16 vCPUs (AMD EPYC, Intel Xeon).", "RPBE single point on a slab in our DFT code, with a search for lower electronic states, 2 runs (112 to 140 atoms): 43 to 45 s each on 16 vCPUs (AMD EPYC).", "searches for saddles and their ends with a learned potential, and not DFT (140 atoms): 35 s on one shared H100.", "rev-vdW-DF2 force constants of an adsorbate by finite differences in our DFT code, 5 runs (140 atoms): 744 to 2,716 s each on 16 vCPUs (AMD EPYC, Intel Xeon)."]}